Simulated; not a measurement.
{"formula": "Cs2GaF5", "space_group": "P4/mmm", "property": "spin–orbit splittings at the band edges", "method": {"name": "r²SCAN with spin–orbit coupling", "program": "dft", "known_error": "In our tests on 11 semiconductors with no atom heavier than tellurium, r²SCAN's split-off energies were typically 5% under the measured ones (in Carrier and Wei, arXiv:cond-mat/0403409), while its gaps are usually too narrow, and its spin splittings have had only one test against measurement (Sakano et al., arXiv:1205.3005)."}, "notes": ["The bands, and so the gap, were made self-consistent with spin–orbit coupling, with no atom moved.", "The crystal has an inversion, which with time reversal keeps every level twofold, so no band's spins are split.", "The remaining notes are on the crystal's structure and ground state.", "The gap of a halide in r²SCAN is typically 25 to 35% too narrow, by our tests."], "structure": {"cell": {"a": 6.572, "c": 3.991}, "sites": [["Cs", "2e", 0, 0.5, 0.5], ["Ga", "1a", 0, 0, 0], ["F", "1b", 0, 0, 0.5], ["F", "4j", 0.2012, 0.2012, 0]], "relaxed_in": "r²SCAN", "starting_structure": "a calculated one, made by putting other elements into a structure from the Materials Project or the Crystallography Open Database and relaxing it with the learned potential PET-OMat"}, "values": {"r²SCAN_gap_without_the_coupling_eV": 6.51, "r²SCAN_gap_with_the_coupling_eV": 6.5, "valence_top_at": "M", "conduction_bottom_at": "Γ", "valence_spin_splitting_meV": 0, "valence_spin_splitting_coefficient_α_eV_Å": 0, "conduction_spin_splitting_meV": 0, "conduction_spin_splitting_coefficient_α_eV_Å": 0}, "ground_state": {"method": "r²SCAN", "program": "dft", "energy_above_hull_meV_per_atom": 0, "magnetic_order": "none"}, "notes_on_the_results": {"notes": ["Without the coupling, neither edge is a threefold level that lies clear of the other bands, so no split-off energy is given."]}, "run_times": {"this_property": ["r²SCAN+SOC single point with band energies (8 atoms, 48 k-points, with a search for the band edges over many further k-points): 9 s on 16 vCPUs (AMD EPYC)."]}}